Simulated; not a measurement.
{"step": "cyclo[CH2CH2CH2CH2CH]* → cyclo[CH2CH2CH2CHCH]* + H*", "face": "NiAl(110)", "about": "Part of a network of reactions for the thermal atomic layer deposition of NiAl on itself. The slab was cut from the crystal at rev-vdW-DF2's lattice (a = 2.881 Å), and is 6.2 Å thick, with its lowest 50% of atoms held and Al and Ni outermost. In rev-vdW-DF2 it had the lowest surface energy of 8 endings of 5 low-index faces that aren't polar, each in its smallest cell, at chemical potentials midway between those of the film's equilibria with its two neighbouring solids. In rev-vdW-DF2's tests of this slab with Cl, CO and an adatom, a finer k-mesh than the energies' moved an energy of adsorption by up to 0.02 eV (1.2%), a wider cell (where the site was the same) by 0.01 eV (1.1%), and more held layers by 0.04 eV (2.9%), where the percentages are of those energies' mean size.", "method": "Plane-wave PAW DFT in our DFT code. rev-vdW-DF2 made the structures and vibrations, from starts that learned potentials proposed, and r²SCAN+rVV10, optB88-vdW and RPBE are single points on those structures. optB88-vdW is close kin to rev-vdW-DF2, so their agreement shows little, and RPBE has no dispersion, so it binds large fragments too weakly. A star marks what is adsorbed. Each fragment is alone in its cell on a clean face, where a film that grows is crowded and rough. Energies are electronic, with no zero-point energy unless they say so. The slab is Al32Ni32, with its lowest 32 atoms held, in a cell of 0.94 nm² by 25 Å, with a dipole correction. Its k-mesh is 2×2 shifted for structures and 3×3 for energies, which are extrapolated from a Gaussian smearing of 0.2 eV. Each energy had a search for lower electronic states. rev-vdW-DF2's also tested for a magnet, and the other methods have spin only where it found one. Wavenumbers are with the slab held still, so by the reduced mass the stretch of a bond to one of its atoms is too low, by up to about half where that atom is much the lighter. Reactants and products are each at their lowest found, and apart, from runs that aren't among those timed here. Atoms count as bonded within 1.22 times the sum of their covalent radii plus 0.1 Å, and hollows of different stacking aren't told apart.", "search": "The learned potential PET-MAD began 18 scans and 40 guesses with the bonds half made, and refined the lowest, which it also tried at 24 other places. Another learned potential climbed from 32 copies of the lowest tops. DFT tried 4 of the lowest paths, and a lower one may exist. Moves between sites and conformers are taken to be faster than the step. One calculator jumped between all these structures, which is the likely cause of any warning on its trajectory's energy.", "known_errors": ["Against 15 barriers of small molecules on Ru, Rh, Ir and NiAl, derived from measurements (three are those of functionals that match molecular beams, one of them RPBE), the mean absolute error was 0.41 eV (46% of the mean size) in rev-vdW-DF2, 0.50 (55%) in r²SCAN+rVV10, 0.35 (39%) in optB88-vdW and 0.16 (18%) in RPBE. On average rev-vdW-DF2 put the 7 from the gas 0.56 eV (77%) too low, the 5 splittings on the surface 0.29 eV (31%) too low and the 3 recombinations 0.28 eV (22%) too high. In rev-vdW-DF2, 29 differences between them of over 0.2 eV (0.87 on average) were 58% off, and 86% had the right sign. So rev-vdW-DF2 missed our pass mark (0.2 eV and 25%, with differences under 50% off and 85% right in sign). RPBE met it. Trends between faces are barely tested. No measured case had a halogen, a precursor or a large ligand, or was on Mo or a silicide.", "A random 162 steps were searched again on PET-MAD alone, about three times as hard and from another seed. In rev-vdW-DF2 its top was over 0.1 eV lower (about 14% of a typical barrier) in 24, and that much higher in 11. Only 10 of the lower ones were converged saddles that lead to the products, and those were at most 0.5 eV lower.", "As a test of the program alone, VASP made r²SCAN+rVV10 single points on the same structures for 1099 steps of smaller fragments without spin. Its barriers differed from our DFT code's by a mean 0.004 eV (0.6% of their mean size), and by at most 0.03."], "outcome": "The top is a saddle that was converged on DFT's forces, with a negative curvature along its mode. DFT relaxations from its two sides gave the structures before and after it. Those could stop at 0.05 eV/Å, so either may be a shelf and no true minimum.", "top_above_the_reactants_eV": {"rev-vdW-DF2": 0.59, "r²SCAN+rVV10": 0.49, "optB88-vdW": 0.72, "RPBE": 0.62, "range": "0.23 eV, 38% of their mean size (0.23 eV without RPBE)"}, "reaction_energy_eV": {"rev-vdW-DF2": -0.07, "r²SCAN+rVV10": -0.19, "optB88-vdW": 0.0, "RPBE": -0.17, "range": "0.19 eV, 177% of their mean size (0.19 eV without RPBE)", "signs": "too near zero to tell"}, "rates": {"about": "By transition-state theory, at kT/h over the highest in free energy of the top and the two sides, with no tunnelling, diffusion or count of equivalent paths. Where two fragments meet, a constant is per site, and is to be multiplied by both coverages. The adsorbate's atoms vibrate harmonically on a rigid slab, with imaginary modes and those under 50 cm⁻¹ raised to that, which understates the entropy of what is loosely bound.", "°C": [200, 300, 400], "forward": {"rev-vdW-DF2_zero_point_change_to_the_top_eV": -0.12, "rev-vdW-DF2_prefactor_over_the_top_at_300_°C_per_s": "3.5e+12", "log10_rate_constant_per_s": {"rev-vdW-DF2": [7.5, 8.4, 9.1], "r²SCAN+rVV10": [8.5, 9.3, 9.8], "optB88-vdW": [6.2, 7.3, 8.2], "RPBE": [7.2, 8.1, 8.9], "range": [2.3, 2.0, 1.6], "range_without_RPBE": [2.3, 2.0, 1.6]}}, "backward": {"rev-vdW-DF2_zero_point_change_to_the_top_eV": 0.01, "rev-vdW-DF2_prefactor_over_the_top_at_300_°C_per_s": "5.0e+11", "log10_rate_constant_per_s": {"rev-vdW-DF2": [4.6, 5.8, 6.7], "r²SCAN+rVV10": [4.4, 5.6, 6.5], "optB88-vdW": [3.9, 5.3, 6.2], "RPBE": [3.2, 4.7, 5.7], "range": [1.4, 1.1, 1.0], "range_without_RPBE": [0.7, 0.5, 0.5]}}}, "in_rev-vdW-DF2": {"apart": {"cyclo[CH2CH2CH2CH2CH]*": "C to 1 Al", "cyclo[CH2CH2CH2CHCH]*": "no bond to the slab", "H*": "H to 1 Al and 2 Ni"}, "along_the_path": {"before": {"eV_against_the_top_on_the_structures_mesh": -0.47, "parting_C3–H5_Å": 1.11, "bonded": "C to 1 Ni"}, "top": {"eV_against_the_top_on_the_structures_mesh": 0.0, "parting_C3–H5_Å": 1.57, "bonded": "C to 1 Ni (×2); H to 1 Al and 1 Ni"}, "after": {"eV_against_the_top_on_the_structures_mesh": -0.42, "parting_C3–H5_Å": 2.42, "bonded": "C to 1 Ni (×2); H to 1 Al and 2 Ni"}}, "at_the_top": {"bonds_to_the_slab_Å": {"C1–Ni(s)": [2.12], "C3–Ni(s)": [2.11], "H5–Ni(s)": [1.57], "H5–Al(s)": [1.95]}, "own_bonds_Å": {"C1–C3": 1.45, "C3–C6": 1.53, "C6–C9": 1.54, "C1–C12": 1.53, "C9–C12": 1.53}, "bader_charge_e": -0.49, "bader_charges_e": {"C1": -0.22, "C3": -0.09, "C6": 0.04, "C9": 0.03, "C12": 0.03}, "work_function_eV": {"clean": 4.89, "with_it": 3.99}, "d_band_centre_of_the_bonded_atoms_when_clean_eV": -1.53, "largest_move_of_a_slab_atom_Å": 0.7, "wavenumbers_cm-1": "670i 45 60 76 154 200 242 295 444 555 603 707 815 834 887 892 925 933 1003 1019 1052 1094 1131 1159 1205 1235 1258 1267 1300 1333 1418 1425 1436 1594 2893 2904 2924 2939 2976 3000 3020 3035", "structure_Å": "C1 0.00 0.00 2.30; H2 0.69 0.85 2.34; C3 0.55 -1.31 2.59; H4 1.62 -1.40 2.81; H5 0.64 -2.33 1.41; C6 -0.43 -2.07 3.48; H7 -0.51 -3.14 3.23; H8 -0.05 -2.00 4.52; C9 -1.75 -1.31 3.33; H10 -2.40 -1.40 4.21; H11 -2.32 -1.73 2.48; C12 -1.34 0.13 3.04; H13 -1.14 0.67 3.98; H14 -2.11 0.70 2.50; Ni(s) 0.25 -1.10 0.51; Al(s) 1.13 -3.52 -0.05"}}, "run_times": ["a search for a fragment's poses with the learned potential PET-MAD (78 atoms): 200 s on 16 vCPUs (AMD EPYC).", "a search for a step's saddles with the learned potential PET-MAD (78 atoms): 868 s on 16 vCPUs (AMD EPYC).", "rev-vdW-DF2 search for a saddle and its ends in our DFT code, with the learned potential PET-MAD choosing the steps, 2 runs (78 atoms): 280 to 564 s each on 16 vCPUs (AMD EPYC).", "rev-vdW-DF2 relaxation of a slab in our DFT code (64 atoms): 23 s on 16 vCPUs (AMD EPYC).", "rev-vdW-DF2 single point on a slab in our DFT code, with a search for lower electronic states, 3 runs (64 to 78 atoms): 12 to 166 s each on 16 vCPUs (AMD EPYC).", "r²SCAN+rVV10 single point on a slab in our DFT code, with a search for lower electronic states, 2 runs (64 to 78 atoms): 68 to 86 s each on 16 vCPUs (AMD EPYC).", "optB88-vdW single point on a slab in our DFT code, with a search for lower electronic states, 2 runs (64 to 78 atoms): 25 to 35 s each on 16 vCPUs (AMD EPYC).", "RPBE single point on a slab in our DFT code, with a search for lower electronic states, 2 runs (64 to 78 atoms): 17 to 20 s each on 16 vCPUs (AMD EPYC).", "searches for saddles and their ends with a learned potential, and not DFT (78 atoms): 23 s on one shared H100.", "rev-vdW-DF2 force constants of an adsorbate by finite differences in our DFT code, 3 runs (78 atoms): 206 to 336 s each on 16 vCPUs (AMD EPYC)."]}